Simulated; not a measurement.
{"material": "amorphous SiO₂/largely crystalline HfO₂ with an oxide layer of 75% Be and 25% In", "family": "dipole layers between amorphous silica and largely crystalline hafnia", "design": {"dopant": "In", "codopant": "Be", "share": 75}, "added_cations_1e14_per_cm2": {"Be": 5.44, "In": 1.81}, "method": "Learned potentials made this structure. NEP89 quenched the two films, and PET-MAD relaxed them, and then, with every mass set to 25 u, melted the middle of the stack at 5000 K, held it at 3200 K for 4.5 ps, cooled it to 1400 K in 9 ps and then to 100 K, and relaxed it. r²SCAN at 500 eV (PAW, Γ point, dipole correction) then relaxed it for up to 12 steps, towards 0.12 eV/Å. Atoms tagged 0 stayed where the potentials put them, and those tagged 2 moved as one body. The undoped stacks' and crystalline oxides' values were calculated beforehand in the DFT code, with the same PAW files. A threshold shift is the vacuum step of a blank, which is the same stack with a layer of HfO₂, less this stack's.", "check_against_measurements": "This method missed its check: for six elements, differences between mean shifts were 0.32 V off, where 0.25 was allowed and predicting no change gives 0.44. That supports a large change's direction, and not its size. The other quantities are unchecked. No measured shift was compared for Be. No measured shift was compared for In.", "limits": "There is no silicon channel, gate metal or fixed charge, and the layer was put at the interface by hand. The potentials have no explicit long-range electrostatics. PET-MAD's energies favour large dipoles more than r²SCAN's do, so it probably exaggerates differences between layers. The slab's free faces can set its gap. The melt's height is fixed by an assumed volume for each oxide, which the added thickness mostly repeats.", "note": "This is one small glass. Its step scatters from glass to glass by 0.6 to 1.2 V, depending on the layer, so only the mean of many is a prediction. A state's shares are as the DFT code divides it among the atoms, and another division would give other shares.", "zero_of_the_shifts": "The blank only adds HfO₂ to HfO₂, which should shift nothing, yet its vacuum step lies 0.26 ± 0.05 V from that of the stack with no layer, for an unknown cause. So the zero of these shifts is unsure by about that much, and those from the blank were mostly more negative than the measured ones.", "threshold_shift_of_all_cells_V": {"mean": 0.143, "standard_error": 0.076, "cells": 128, "mean_from_the_stack_with_no_layer": 0.407}, "r2SCAN": {"vacuum_step_hafnia_less_silica_eV": 0.021, "slab_gap_eV": 2.599, "highest_filled_state_shares": {"O": 0.95, "Si": 0.0, "Hf": 0.05, "In": 0.0, "Be": 0.0}, "lowest_empty_state_shares": {"O": 0.54, "Si": 0.05, "Hf": 0.01, "In": 0.38, "Be": 0.02}, "threshold_shift_V": -1.927, "largest_force_left_eV_per_angstrom": 0.096, "dopants": {"Be": {"effective_coordination_number": 3.24, "oxygen_bond_angstrom": 1.6, "share_of_its_oxygens_on_Si": 0.4, "share_of_its_oxygens_on_Hf": 0.53}, "In": {"effective_coordination_number": 4.18, "oxygen_bond_angstrom": 2.092, "share_of_its_oxygens_on_Si": 0.78, "share_of_its_oxygens_on_Hf": 0.22}}, "Si_O_Si_bridges": 42, "oxygens_on_one_Si": 12, "O_O_bonds": 0}, "structure_from_the_learned_potentials": {"cell_angstrom": [10.5, 10.5, 28.0], "elements": "O O O O O Si O Si O O O O Si O Si O Si O Si O O O O Si O Si Si Si O Si O O O Si O Si Si O Si Si O O Si O O Si O Si O O O O O O O Si Si O O O O Si O O O O O O Si O O Si O Hf O O O O Hf Hf O O Hf O O Hf O O Hf O Hf O O O O O Hf O Hf O O O O O O O Hf O O O Hf Hf Hf O O Hf O Hf Hf O O O Hf Hf Hf O O O O O O Hf Hf Hf O O Hf O O O O O O Hf O In Be Be Be O O In O O O Be O Be O O Be", "tags": "00010111010101100110000000010110111000000010110111001100010111111011110112222121121122112121222212112222122121122112121222111122211211121111121211111111111111111", "positions_angstrom": [[1.98, 3.914, 8.101], [7.871, 2.614, 8.219], [5.545, 5.747, 6.723], [4.629, 7.652, 10.204], [4.013, 0.08, 6.143], [0.7, 3.81, 13.353], [3.294, 4.582, 10.684], [2.813, 8.026, 14.136], [9.98, 6.447, 5.341], [8.279, 3.947, 10.515], [4.756, 4.007, 8.491], [5.096, 10.209, 12.789], [0.583, 4.335, 8.831], [6.454, 9.443, 10.528], [3.343, 8.028, 11.12], [0.914, 9.46, 9.08], [7.845, 2.907, 6.604], [0.294, 2.687, 12.244], [2.054, 10.461, 9.667], [8.814, 4.104, 6.083], [8.344, 1.584, 5.768], [6.611, 7.559, 8.4], [1.002, 4.284, 5.687], [5.262, 9.753, 6.759], [1.362, 9.98, 6.567], [8.335, 0.04, 6.291], [10.143, 5.045, 6.182], [10.44, 1.357, 11.411], [5.351, 8.254, 6.136], [2.658, 2.146, 15.195], [10.093, 0.196, 12.484], [2.798, 0.661, 8.394], [8.816, 1.633, 14.653], [6.546, 9.545, 12.163], [1.64, 0.914, 15.414], [9.176, 7.733, 5.98], [5.084, 4.227, 6.921], [10.095, 8.07, 7.276], [2.203, 3.553, 6.513], [0.196, 9.522, 7.632], [6.27, 3.27, 6.353], [4.989, 9.603, 8.346], [4.527, 10.496, 14.386], [9.394, 0.018, 7.546], [9.051, 1.466, 10.534], [4.656, 3.866, 10.136], [2.123, 1.965, 6.208], [1.974, 5.398, 11.146], [6.953, 8.152, 12.75], [5.856, 4.628, 10.974], [6.756, 10.362, 6.63], [8.835, 9.25, 5.362], [2.129, 6.992, 10.855], [3.593, 7.834, 12.701], [10.26, 2.956, 9.003], [2.582, 0.539, 6.795], [6.294, 7.138, 6.853], [2.925, 9.545, 10.69], [7.734, 7.048, 6.172], [1.468, 5.061, 12.642], [9.664, 4.231, 13.863], [7.263, 4.343, 11.718], [7.6, 5.548, 12.71], [1.774, 3.284, 14.426], [1.278, 1.045, 10.565], [10.331, 5.324, 7.784], [4.781, 2.336, 10.702], [0.713, 5.017, 10.24], [8.778, 2.733, 9.548], [3.767, 1.451, 14.054], [3.7, 4.014, 6.105], [5.704, 8.554, 9.368], [5.677, 0.354, 15.403], [1.886, 7.364, 21.131], [5.384, 0.681, 22.659], [0.136, 0.994, 20.832], [5.382, 3.488, 22.597], [9.653, 8.3, 16.598], [8.887, 2.114, 21.126], [5.583, 0.975, 17.382], [1.598, 8.682, 16.825], [1.884, 0.681, 22.654], [3.623, 3.708, 18.341], [7.102, 5.193, 16.956], [5.387, 8.741, 22.605], [5.387, 7.365, 21.135], [0.224, 5.798, 17.107], [3.813, 5.221, 16.885], [3.637, 10.029, 22.23], [3.917, 7.723, 17.185], [0.137, 10.031, 22.228], [9.418, 6.936, 12.39], [3.635, 0.995, 20.839], [8.886, 5.928, 22.656], [5.381, 5.927, 22.658], [7.14, 8.773, 20.654], [0.534, 9.818, 15.645], [0.135, 6.247, 20.837], [8.88, 1.622, 16.986], [7.007, 7.704, 16.958], [1.884, 5.927, 22.652], [3.635, 6.248, 20.836], [1.882, 3.488, 22.591], [7.135, 6.249, 20.843], [7.277, 3.102, 12.843], [3.629, 3.517, 20.641], [0.133, 4.777, 22.221], [10.255, 0.134, 17.342], [0.135, 8.768, 20.65], [8.93, 7.802, 18.951], [0.165, 4.018, 18.47], [3.632, 4.778, 22.223], [5.384, 2.113, 21.13], [8.808, 2.362, 18.934], [2.508, 6.75, 15.005], [7.137, 10.031, 22.235], [7.009, 2.509, 16.931], [1.884, 2.113, 21.123], [7.091, 8.884, 18.553], [1.889, 8.739, 22.6], [8.884, 3.489, 22.595], [0.13, 3.519, 20.638], [2.205, 6.484, 17.056], [5.435, 6.329, 17.453], [0.281, 8.883, 18.493], [5.396, 9.983, 18.762], [7.134, 3.522, 20.644], [7.136, 0.998, 20.845], [8.887, 8.74, 22.608], [1.761, 10.175, 19.059], [1.845, 7.562, 18.972], [7.134, 4.778, 22.228], [7.13, 3.796, 18.518], [3.518, 9.123, 18.55], [5.551, 7.5, 19.093], [8.89, 0.682, 22.656], [8.778, 6.404, 17.15], [5.361, 4.827, 18.83], [5.311, 2.327, 18.911], [2.014, 4.896, 18.571], [1.972, 2.349, 18.895], [3.644, 8.771, 20.649], [1.382, 8.819, 13.875], [8.887, 7.367, 21.136], [3.502, 2.682, 16.453], [10.269, 8.672, 12.661], [8.729, 0.363, 13.695], [7.874, 7.028, 12.471], [9.017, 5.752, 13.742], [9.205, 9.447, 14.424], [8.748, 6.641, 14.977], [5.733, 1.765, 12.397], [8.867, 4.98, 18.717], [7.447, 0.311, 12.63], [7.51, 0.071, 17.558], [8.601, 2.957, 13.926], [10.272, 3.023, 16.847], [2.278, 0.944, 18.337], [3.527, 0.406, 17.54], [3.688, 9.221, 14.825], [8.861, 8.158, 15.276]]}, "structure_after_r2SCAN": {"cell_angstrom": [10.5, 10.5, 28.0], "elements": "O O O O O Si O Si O O O O Si O Si O Si O Si O O O O Si O Si Si Si O Si O O O Si O Si Si O Si Si O O Si O O Si O Si O O O O O O O Si Si O O O O Si O O O O O O Si O O Si O Hf O O O O Hf Hf O O Hf O O Hf O O Hf O Hf O O O O O Hf O Hf O O O O O O O Hf O O O Hf Hf Hf O O Hf O Hf Hf O O O Hf Hf Hf O O O O O O Hf Hf Hf O O Hf O O O O O O Hf O In Be Be Be O O In O O O Be O Be O O Be", "tags": "00010111010101100110000000010110111000000010110111001100010111111011110112222121121122112121222212112222122121122112121222111122211211121111121211111111111111111", "positions_angstrom": [[1.98, 3.914, 8.101], [7.871, 2.614, 8.219], [5.545, 5.747, 6.723], [4.69, 7.659, 10.142], [4.013, 0.08, 6.143], [0.738, 3.858, 13.234], [3.303, 4.602, 10.661], [2.907, 8.041, 13.956], [9.98, 6.447, 5.341], [8.274, 3.956, 10.476], [4.756, 4.007, 8.491], [5.165, 10.181, 12.604], [0.583, 4.335, 8.831], [6.574, 9.478, 10.422], [3.396, 8.036, 11.026], [0.914, 9.46, 9.08], [7.845, 2.907, 6.604], [0.298, 2.76, 12.113], [2.062, 10.461, 9.662], [8.814, 4.104, 6.083], [8.344, 1.584, 5.768], [6.611, 7.559, 8.4], [1.002, 4.284, 5.687], [5.262, 9.753, 6.759], [1.362, 9.98, 6.567], [8.335, 0.04, 6.291], [10.143, 5.045, 6.182], [10.468, 1.372, 11.372], [5.351, 8.254, 6.136], [2.791, 2.185, 14.964], [10.156, 0.217, 12.448], [2.798, 0.661, 8.394], [8.947, 1.717, 14.482], [6.656, 9.613, 12.055], [1.828, 0.918, 15.167], [9.176, 7.733, 5.98], [5.084, 4.227, 6.921], [10.095, 8.07, 7.276], [2.203, 3.553, 6.513], [0.196, 9.522, 7.632], [6.27, 3.27, 6.353], [4.989, 9.603, 8.346], [4.629, 10.499, 14.186], [9.394, 0.018, 7.546], [9.069, 1.448, 10.499], [4.674, 3.893, 10.134], [2.123, 1.965, 6.208], [1.998, 5.451, 11.09], [7.119, 8.235, 12.636], [5.866, 4.708, 10.926], [6.756, 10.362, 6.63], [8.835, 9.25, 5.362], [2.177, 7.023, 10.736], [3.728, 7.797, 12.571], [10.26, 2.956, 9.003], [2.582, 0.539, 6.795], [6.294, 7.138, 6.853], [2.977, 9.555, 10.634], [7.734, 7.048, 6.172], [1.47, 5.159, 12.58], [9.711, 4.289, 13.749], [7.264, 4.396, 11.67], [7.635, 5.611, 12.628], [1.889, 3.296, 14.194], [1.311, 1.068, 10.536], [10.331, 5.324, 7.784], [4.842, 2.383, 10.7], [0.727, 5.051, 10.21], [8.779, 2.726, 9.548], [3.931, 1.497, 13.822], [3.7, 4.014, 6.105], [5.751, 8.581, 9.347], [5.849, 0.376, 15.117], [2.213, 7.398, 20.807], [5.711, 0.715, 22.335], [0.463, 1.028, 20.508], [5.71, 3.522, 22.273], [9.96, 8.333, 16.395], [9.214, 2.148, 20.802], [5.903, 1.019, 17.099], [1.877, 8.737, 16.538], [2.211, 0.715, 22.33], [3.942, 3.76, 18.04], [7.462, 5.284, 16.657], [5.714, 8.775, 22.281], [5.714, 7.399, 20.812], [0.568, 5.773, 16.795], [4.147, 5.275, 16.573], [3.964, 10.064, 21.906], [4.238, 7.775, 16.896], [0.464, 10.066, 21.904], [9.469, 6.935, 12.106], [3.962, 1.03, 20.515], [9.213, 5.963, 22.332], [5.708, 5.962, 22.335], [7.467, 8.807, 20.33], [0.699, 9.807, 15.397], [0.462, 6.282, 20.513], [9.182, 1.672, 16.706], [7.403, 7.885, 16.469], [2.211, 5.962, 22.328], [3.962, 6.282, 20.512], [2.209, 3.522, 22.268], [7.462, 6.283, 20.52], [7.289, 3.178, 12.806], [3.956, 3.552, 20.318], [0.46, 4.811, 21.897], [10.519, 0.178, 17.106], [0.462, 8.802, 20.327], [9.223, 7.804, 18.658], [0.508, 4.016, 18.176], [3.959, 4.812, 21.899], [5.711, 2.148, 20.806], [9.127, 2.41, 18.627], [2.679, 6.733, 14.789], [7.464, 10.065, 21.911], [7.303, 2.584, 16.642], [2.211, 2.147, 20.799], [7.426, 8.924, 18.228], [2.216, 8.773, 22.276], [9.211, 3.524, 22.271], [0.458, 3.553, 20.314], [2.522, 6.516, 16.816], [5.772, 6.379, 17.083], [0.586, 8.946, 18.221], [5.709, 9.991, 18.431], [7.461, 3.556, 20.32], [7.463, 1.033, 20.521], [9.214, 8.774, 22.284], [2.071, 10.244, 18.745], [2.167, 7.62, 18.666], [7.461, 4.813, 21.904], [7.455, 3.869, 18.22], [3.803, 9.197, 18.231], [5.993, 7.497, 18.72], [9.217, 0.716, 22.332], [9.186, 6.415, 16.88], [5.687, 4.887, 18.48], [5.617, 2.373, 18.601], [2.348, 4.948, 18.302], [2.273, 2.399, 18.578], [3.971, 8.806, 20.325], [1.462, 8.778, 13.642], [9.214, 7.401, 20.812], [3.673, 2.777, 16.159], [10.187, 8.658, 12.636], [8.79, 0.417, 13.603], [7.949, 7.059, 12.289], [9.109, 5.812, 13.569], [9.209, 9.526, 14.369], [8.995, 6.764, 14.746], [5.749, 1.822, 12.426], [9.215, 5.0, 18.431], [7.502, 0.4, 12.552], [7.804, 0.133, 17.25], [8.638, 3.04, 13.808], [10.609, 3.04, 16.542], [2.58, 1.002, 18.009], [3.844, 0.482, 17.229], [3.747, 9.27, 14.63], [8.71, 8.267, 15.306]]}, "run_times": ["melt and quench of 2 cells with the learned potential PET-MAD, 64 runs (161 atoms): 4,097 to 6,039 s each on 4 vCPUs (AMD EPYC).", "r²SCAN relaxation, 128 runs (161 atoms): 120 to 942 s each on 16 vCPUs (AMD EPYC, Intel Xeon).", "HSE06 single point, 4 runs (161 atoms): 430 to 622 s each on 16 vCPUs (AMD EPYC)."]}